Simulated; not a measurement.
{"step": "Hf(cyclo[CCHCHCHCH])Cl* → HfCl* + cyclo[CCHCHCHCH]*", "face": "HfN(100)", "about": "Part of a network of reactions for the thermal atomic layer deposition of HfN on itself. The slab was cut from the crystal at rev-vdW-DF2's lattice (a = 4.529 Å), and is 6.9 Å thick, with its lowest 50% of atoms held and Hf and N outermost. In rev-vdW-DF2 it had the lowest surface energy of 6 endings with the film's own formula, of 6 low-index faces that aren't polar, each in its smallest cell. In rev-vdW-DF2's tests of this slab with Cl, CO and an adatom, a finer k-mesh than the energies' moved an energy of adsorption by up to 0.02 eV (1.1%), a wider cell (where the site was the same) by 0.01 eV (0.6%), and more held layers by 0.07 eV (3.0%), where the percentages are of those energies' mean size. Its low work function can bring the program's warning of density in the vacuum, but 7.5 Å more vacuum moved the energies of NH₃, NH₂ and Br by at most 0.001 eV (0.1% of their binding). Vibrations are taken on a rigid slab, so by the reduced mass the stretch of a bond to one of its N, other than H's, can be a quarter or more too low.", "method": "Plane-wave PAW DFT in our DFT code. rev-vdW-DF2 made the structures and vibrations, from starts that learned potentials proposed, and r²SCAN+rVV10, optB88-vdW and RPBE are single points on those structures. optB88-vdW is close kin to rev-vdW-DF2, so their agreement shows little, and RPBE has no dispersion, so it binds large fragments too weakly. A star marks what is adsorbed. Each fragment is alone in its cell on a clean face, where a film that grows is crowded and rough. Energies are electronic, with no zero-point energy unless they say so. The slab is Hf40N40, with its lowest 40 atoms held, in a cell of 1.03 nm² by 25 Å, with a dipole correction. Its k-mesh is 2×2 shifted for structures and 3×3 for energies, which are extrapolated from a Gaussian smearing of 0.2 eV. Each energy had a search for lower electronic states. rev-vdW-DF2's also tested for a magnet, and the other methods have spin only where it found one. Wavenumbers are with the slab held still, so by the reduced mass the stretch of a bond to one of its atoms is too low, by up to about half where that atom is much the lighter. Reactants and products are each at their lowest found, and apart, from runs that aren't among those timed here. Atoms count as bonded within 1.22 times the sum of their covalent radii plus 0.1 Å, and hollows of different stacking aren't told apart.", "search": "The learned potential PET-MAD began 32 scans, and refined the lowest, which it also tried at 24 other places. Another learned potential climbed from 32 copies of the lowest tops. DFT tried 3 of the lowest paths, and a lower one may exist. Moves between sites and conformers are taken to be faster than the step. One calculator jumped between all these structures, which is the likely cause of any warning on its trajectory's energy.", "known_errors": ["Against 15 barriers of small molecules on Ru, Rh, Ir and NiAl, derived from measurements (three are those of functionals that match molecular beams, one of them RPBE), the mean absolute error was 0.41 eV (46% of the mean size) in rev-vdW-DF2, 0.50 (55%) in r²SCAN+rVV10, 0.35 (39%) in optB88-vdW and 0.16 (18%) in RPBE. On average rev-vdW-DF2 put the 7 from the gas 0.56 eV (77%) too low, the 5 splittings on the surface 0.29 eV (31%) too low and the 3 recombinations 0.28 eV (22%) too high. In rev-vdW-DF2, 29 differences between them of over 0.2 eV (0.87 on average) were 58% off, and 86% had the right sign. So rev-vdW-DF2 missed our pass mark (0.2 eV and 25%, with differences under 50% off and 85% right in sign). RPBE met it. Trends between faces are barely tested. No measured case had a halogen, a precursor or a large ligand, or was on Mo or a silicide.", "In all 26 whole reactions that were checked against tabulated enthalpies (of metal halides, carbonyls and RuO₄), all four methods put the way from the gaseous precursor to the film too far uphill, by a mean 1.6 to 1.9 eV a molecule (47% to 57% of the mean size). Their spread doesn't show this error, and how it's shared among the steps is unknown.", "A random 162 steps were searched again on PET-MAD alone, about three times as hard and from another seed. In rev-vdW-DF2 its top was over 0.1 eV lower (about 14% of a typical barrier) in 24, and that much higher in 11. Only 10 of the lower ones were converged saddles that lead to the products, and those were at most 0.5 eV lower.", "As a test of the program alone, VASP made r²SCAN+rVV10 single points on the same structures for 1099 steps of smaller fragments without spin. Its barriers differed from our DFT code's by a mean 0.004 eV (0.6% of their mean size), and by at most 0.03."], "outcome": "The top is a saddle that was converged on DFT's forces, with a negative curvature along its mode. DFT relaxations from its two sides gave the structures before and after it. Those could stop at 0.05 eV/Å, so either may be a shelf and no true minimum. The saddle's mode hardly changes the reacting Hf–C distance, so it's mainly another motion, such as a turn, a slide or an approach to the slab.", "top_above_the_reactants_eV": {"rev-vdW-DF2": 2.29, "r²SCAN+rVV10": 2.32, "optB88-vdW": 2.18, "RPBE": 2.44, "range": "0.26 eV, 11% of their mean size (0.14 eV without RPBE)"}, "reaction_energy_eV": {"rev-vdW-DF2": 1.88, "r²SCAN+rVV10": 1.75, "optB88-vdW": 1.75, "RPBE": 2.06, "range": "0.31 eV, 17% of their mean size (0.13 eV without RPBE)", "signs": "agree"}, "rates": {"about": "By transition-state theory, at kT/h over the highest in free energy of the top and the two sides, with no tunnelling, diffusion or count of equivalent paths. Where two fragments meet, a constant is per site, and is to be multiplied by both coverages. The adsorbate's atoms vibrate harmonically on a rigid slab, with imaginary modes and those under 50 cm⁻¹ raised to that, which understates the entropy of what is loosely bound.", "°C": [200, 300, 400], "forward": {"rev-vdW-DF2_zero_point_change_to_the_top_eV": -0.08, "rev-vdW-DF2_prefactor_over_the_top_at_300_°C_per_s": "1.1e+13", "log10_rate_constant_per_s": {"rev-vdW-DF2": [-10.5, -6.3, -3.4], "r²SCAN+rVV10": [-10.8, -6.6, -3.6], "optB88-vdW": [-9.3, -5.3, -2.6], "RPBE": [-12.1, -7.7, -4.5], "range": [2.8, 2.4, 1.9], "range_without_RPBE": [1.5, 1.3, 1.0]}}, "backward": {"rev-vdW-DF2_zero_point_change_to_the_top_eV": -0.02, "rev-vdW-DF2_prefactor_over_the_top_at_300_°C_per_s": "4.4e+12", "log10_rate_constant_per_s": {"rev-vdW-DF2": [8.4, 9.2, 9.7], "r²SCAN+rVV10": [6.7, 7.8, 8.5], "optB88-vdW": [8.3, 9.1, 9.6], "RPBE": [8.8, 9.5, 10.0], "range": [2.1, 1.7, 1.5], "range_without_RPBE": [1.7, 1.4, 1.2]}}}, "in_rev-vdW-DF2": {"apart": {"Hf(cyclo[CCHCHCHCH])Cl*": "Hf to 4 Hf and 1 N; C to 1 Hf; Cl to 1 Hf", "HfCl*": "Hf to 4 Hf and 1 N; Cl to 1 Hf", "cyclo[CCHCHCHCH]*": "C to 1 Hf (×3)"}, "along_the_path": {"before": {"eV_against_the_top_on_the_structures_mesh": -0.37, "parting_Hf1–C9_Å": 2.64, "bonded": "Hf to 4 Hf and 1 N; C to 1 Hf (×2); Cl to 1 Hf"}, "top": {"eV_against_the_top_on_the_structures_mesh": 0.0, "parting_Hf1–C9_Å": 3.77, "bonded": "Hf to 4 Hf and 1 N; C to 1 Hf (×3)"}, "after": {"eV_against_the_top_on_the_structures_mesh": -0.09, "parting_Hf1–C9_Å": 3.73, "bonded": "Hf to 4 Hf and 1 N; C to 1 Hf (×3)"}}, "at_the_top": {"bonds_to_the_slab_Å": {"Hf1–N(s)": [2.15], "Hf1–Hf(s)": [2.97, 3.11, 3.14, 3.31], "C2–Hf(s)": [2.27], "C3–Hf(s)": [2.58], "C9–Hf(s)": [2.63]}, "own_bonds_Å": {"C2–C3": 1.44, "C3–C5": 1.44, "C5–C7": 1.41, "C2–C9": 1.43, "C7–C9": 1.43, "Hf1–Cl11": 2.36}, "bader_charge_e": -1.04, "bader_charges_e": {"Hf1": 0.82, "C2": -0.41, "C3": -0.24, "C5": -0.15, "C7": -0.17, "C9": -0.23, "Cl11": -0.68}, "work_function_eV": {"clean": 2.87, "with_it": 4.08}, "d_band_centre_of_the_bonded_atoms_when_clean_eV": 1.44, "moment_of_the_cell_μB": 0.23, "largest_move_of_a_slab_atom_Å": 0.27, "wavenumbers_cm-1": "49i 31 68 83 86 116 124 135 181 247 327 351 578 621 637 718 745 804 820 836 971 990 1024 1088 1115 1239 1292 1339 1377 2890 2980 3074 3091", "structure_Å": "Hf1 0.00 0.00 2.08; C2 4.90 -1.12 2.11; C3 5.51 -2.40 2.30; H4 6.59 -2.55 2.46; C5 4.51 -3.40 2.56; H6 4.69 -4.43 2.87; C7 3.26 -2.75 2.56; H8 2.31 -3.20 2.87; C9 3.50 -1.36 2.31; H10 2.76 -0.56 2.45; Cl11 -1.53 0.88 3.65; Hf(s) 1.24 1.91 -0.04; Hf(s) 2.29 -1.18 -0.01; Hf(s) -1.84 0.90 -0.07; Hf(s) -0.80 -2.18 -0.03; N(s) 0.23 -0.14 -0.05; Hf(s) 5.28 -0.14 0.09; Hf(s) 6.25 -3.16 -0.05"}}, "run_times": ["a search for a fragment's poses with the learned potential PET-MAD (91 atoms): 1,209 s on 16 vCPUs (Intel Xeon).", "a search for a step's saddles with the learned potential PET-MAD (91 atoms): 1,616 s on 16 vCPUs (Intel Xeon).", "rev-vdW-DF2 search for a saddle and its ends in our DFT code, with the learned potential PET-MAD choosing the steps, 2 runs (91 atoms): 2,224 to 3,283 s each on 16 vCPUs (AMD EPYC).", "rev-vdW-DF2 relaxation of a slab in our DFT code (80 atoms): 41 s on 16 vCPUs (AMD EPYC).", "rev-vdW-DF2 single point on a slab in our DFT code, with a search for lower electronic states, 3 runs (80 to 91 atoms): 50 to 737 s each on 16 vCPUs (AMD EPYC, Intel Xeon).", "r²SCAN+rVV10 single point on a slab in our DFT code, with a search for lower electronic states, 2 runs (80 to 91 atoms): 185 to 1,466 s each on 16 vCPUs (AMD EPYC).", "optB88-vdW single point on a slab in our DFT code, with a search for lower electronic states, 2 runs (80 to 91 atoms): 68 to 677 s each on 16 vCPUs (AMD EPYC).", "RPBE single point on a slab in our DFT code, with a search for lower electronic states, 2 runs (80 to 91 atoms): 60 to 623 s each on 16 vCPUs (AMD EPYC).", "searches for saddles and their ends with a learned potential, and not DFT (91 atoms): 20 s on one shared H100.", "rev-vdW-DF2 force constants of an adsorbate by finite differences in our DFT code, 2 runs (91 atoms): 1,397 to 3,487 s each on 16 vCPUs (AMD EPYC, Intel Xeon)."]}